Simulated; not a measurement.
{"formula": "C8H14N2O9", "space_group": "P2_1", "property": "effective masses", "method": {"name": "r²SCAN+rVV10 without spin–orbit coupling or phonons, as the bare bands' conductivity masses, averaged over each edge's carriers at 300 K", "program": "The DFT code and BoltzTraP2 26.3.1"}, "notes": ["A carrier's mass is the harmonic mean over directions.", "The distance to the next band is the least at one k-point, among the states within 0.1 eV of the edge.", "Coordinates of k are in the reciprocal axes of the conventional cell.", "The remaining notes are on the crystal's structure and ground state.", "In a crystal of molecules, the gap in r²SCAN+rVV10 was typically 35 to 45% narrower than by G₀W₀ in our tests."], "structure": {"cell": {"a": 5.026, "b": 9.253, "c": 11.549, "beta": 93.79}, "sites": [["C", "2a", 0.0099, -0.0054, 0.1934], ["C", "2a", 0.0429, 0.9592, 0.6903], ["C", "2a", 0.0724, 0.5, 0.0191], ["C", "2a", 0.1065, 0.3681, 0.5146], ["C", "2a", 0.1245, 0.8952, 0.5764], ["C", "2a", 0.1463, 0.9865, 0.0772], ["C", "2a", 0.2223, 0.0177, 0.2912], ["C", "2a", 0.2888, 0.992, 0.7677], ["H", "2a", 0.0711, 0.5569, 0.3298], ["H", "2a", 0.0778, 0.3815, 0.2651], ["H", "2a", 0.0897, 0.391, 0.7929], ["H", "2a", 0.214, 0.7037, 0.6696], ["H", "2a", 0.2271, 0.6892, 0.5264], ["H", "2a", 0.2427, 0.8811, 0.0713], ["H", "2a", 0.2577, 0.9707, 0.5358], ["H", "2a", 0.2518, 0.1816, 0.0355], ["H", "2a", 0.3296, 0.598, 0.8519], ["H", "2a", 0.3962, 0.4061, 0.0865], ["H", "2a", 0.3249, 0.1916, 0.6979], ["H", "2a", 0.4747, 0.7682, 0.6044], ["H", "2a", 0.4232, 0.6403, 0.1949], ["H", "2a", 0.471, 0.4338, 0.6261], ["O", "2a", 0.0959, 0.6077, 0.0801], ["O", "2a", 0.0842, 0.2647, 0.5819], ["O", "2a", 0.1652, 0.613, 0.8031], ["O", "2a", 0.2356, 0.3898, 0.0238], ["O", "2a", 0.2224, 0.1239, 0.3543], ["O", "2a", 0.2971, 0.4583, 0.5177], ["O", "2a", 0.3394, 0.0954, 0.0683], ["O", "2a", 0.4006, 0.9146, 0.3007], ["O", "2a", 0.3776, 0.8955, 0.8357], ["N", "2a", 0.2722, 0.7569, 0.5958], ["N", "2a", 0.4065, 0.1183, 0.7559]], "relaxed_in": "r²SCAN+rVV10", "starting_structure": "a measured one from the Crystallography Open Database"}, "values": {"electron_mass_mₑ": 6.3, "electron_masses_by_direction_mₑ": {"at 33° from the normal to the bc plane": 4.2, "along b": 6.7, "at 10° from [10−1]": 11}, "electron_density_of_states_mass_mₑ": 6.7, "effective_density_of_conduction_states_at_300_K_per_cm3": 4.4e+20, "conduction_bottom_at": "near k = (0.42, 0, 0.18)", "distance_to_the_next_conduction_band_eV": 0.0, "hole_mass_mₑ": 4.1, "hole_masses_by_direction_mₑ": {"at 18° from [101]": 2.0, "along b": 7.4, "at 25° from [10−1]": 9.9}, "hole_density_of_states_mass_mₑ": 4.3, "effective_density_of_valence_states_at_300_K_per_cm3": 2.2e+20, "valence_top_at": "Γ", "distance_to_the_next_valence_band_eV": 0.0}, "ground_state": {"method": "r²SCAN+rVV10", "program": "dft", "energy_above_hull_meV_per_atom": 132, "magnetic_order": "none"}, "notes_on_the_results": {"notes": ["The remaining notes are on the crystal's structure and ground state.", "Its volume ends 8% smaller than in the measured structure from which it began. The calculation leaves out thermal and zero-point expansion."], "on_the_method": {"known_error": "We have no test on crystals of molecules or on bands as narrow as its electrons' and holes', whose masses depend strongly on the functional, and whose real carriers often hop as small polarons."}}, "run_times": {"this_property": ["r²SCAN+rVV10 single point with band energies, 6 runs (66 atoms, 20 k-points): from 7 s (bands at 1 k-point) to 3.0 min (bands at 320 k-points) on 16 vCPUs, summing to 6.8 min.", "BoltzTraP2, band interpolation and Boltzmann transport (66 atoms, 8 bands, 459 irreducible k-points): 4 s on 4 vCPUs (Intel Xeon).", "Together these used 1.8 vCPU-hours."]}}